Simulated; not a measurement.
{"material": "amorphous Ge₀.₆Al₀.₄O₁.₈ on 4H-SiC", "family": "amorphous insulators on GaN and silicon carbide", "design": {"channel": "4H-SiC", "host": "Ge", "guest": "Al", "share": 0.4, "nitrogen": 0}, "what": "one periodic stack of amorphous Ge₀.₆Al₀.₄O₁.₈ and 4H-SiC(0001), with two interfaces", "formula": "Al16C120Ge24H24O84Si120", "method": "Quenched from the melt with the learned potential PET-MAD, and partly relaxed in r²SCAN with the channel's inner planes held. The barriers use this stack's line-up, HSE06 edges for the channel, and dielectric-dependent PBE0 edges for the vibrating glass. The channel is two mirrored halves, whose backs are capped with hydrogen and face each other across a gap.", "check_against_measurements": {"summary": "Barriers for holes were compared with 18 photoemission values from three groups, mostly of simple oxides on GaN. A change of insulator within one group's values was 0.63 eV off, against 1.03 eV for predicting no change, but among the metal oxides alone it was hardly better than predicting no change. Barriers for electrons failed the same check (1.6 eV off, no better than no change), and oxynitrides, the interface's own dipole and the other properties are unchecked.", "properties": {"barrier for holes": {"bar": "missed, with an error in a change of 0.63 eV, where 0.5 was allowed and predicting no change gives 1.03", "least_change_taken_as_resolved": "0.65 eV"}}, "failed": {"barrier for electrons": "an error in a change of 1.63 eV, against a bar of 0.50 and 1.60 for predicting no change"}}, "known_limit": "Against 12 measured cases on GaN and SiC, ten of this method's conduction edges were within about 0.8 eV, as often high as low. MgO's was about 3 eV too low, and that of an oxide of Al and Ti 1.5 eV too high. So a change in the barrier for electrons between insulators was no better than predicting none.", "caveats": ["By our own rule, a cell is partly crystallised if its cations' strongest Bragg peak is over half a perfect crystal's. Glassy ones have 0.15 to 0.4 of it, and some lie between.", "The hybrid's gaps of these glasses can miss those of real films by about 2 eV either way. Silica's is 9.9 eV against a measured 8.9 (Afanas'ev and Stesmans, 2000), and MgO's barriers on GaN are 2.3 eV for holes and 0.1 for electrons, against a measured 1.2 and 2.8 (Supardan and colleagues, 2019)."], "quench_ps": 13.8, "partly_crystallised": false, "strongest_bragg_peak_of_the_cations": 0.197, "barriers_ev": {"electrons": -0.043, "holes": 3.569}, "r2scan_gap_at_one_k_point_ev": 2.156, "largest_force_left_ev_angstrom": 1.023, "structure_from_learned_potential": {"lattice_angstrom": [[9.228, 5.328, 0.0], [-9.228, 5.328, 0.0], [0.0, 0.0, 46.769]], "sites_fractional": [["Si", 0.0044, 0.5077, 0.5853], ["Si", 0.1715, 0.8389, 0.5844], ["Si", 0.001, 0.0021, 0.5837], ["Si", 0.1684, 0.3342, 0.5863], ["Si", 0.3389, 0.6713, 0.5861], ["Si", 0.3398, 0.166, 0.5877], ["Si", 0.5037, 0.5033, 0.5862], ["Si", 0.668, 0.8349, 0.5853], ["Si", 0.5098, 0.0065, 0.5872], ["Si", 0.6802, 0.3471, 0.5886], ["Si", 0.8392, 0.6762, 0.5847], ["Si", 0.8377, 0.1712, 0.5853], ["C", 0.1728, 0.6718, 0.5726], ["C", 0.3405, 0.0035, 0.5726], ["C", 0.1721, 0.1687, 0.573], ["C", 0.335, 0.5011, 0.573], ["C", 0.5036, 0.8377, 0.5722], ["C", 0.5056, 0.3359, 0.5748], ["C", 0.6691, 0.669, 0.5718], ["C", 0.8342, 0.0023, 0.5718], ["C", 0.6733, 0.176, 0.5736], ["C", 0.8386, 0.5082, 0.572], ["C", 0.0048, 0.8388, 0.5711], ["C", 0.0044, 0.3382, 0.5724], ["Si", 0.168, 0.6675, 0.5321], ["Si", 0.3349, 0.0007, 0.5323], ["Si", 0.1681, 0.1671, 0.5323], ["Si", 0.3333, 0.5, 0.5324], ["Si", 0.5003, 0.8342, 0.5322], ["Si", 0.5012, 0.3335, 0.5332], ["Si", 0.6667, 0.6667, 0.5319], ["Si", 0.8328, 0.0001, 0.5317], ["Si", 0.6677, 0.1687, 0.5328], ["Si", 0.8335, 0.5008, 0.5321], ["Si", 0.0006, 0.8341, 0.5313], ["Si", 0.0007, 0.3342, 0.5322], ["C", 0.1667, 0.5, 0.5188], ["C", 0.3333, 0.8333, 0.5188], ["C", 0.1667, 1.0, 0.5188], ["C", 0.3333, 0.3333, 0.5188], ["C", 0.5, 0.6667, 0.5188], ["C", 0.5, 0.1667, 0.5188], ["C", 0.6667, 0.5, 0.5188], ["C", 0.8333, 0.8333, 0.5188], ["C", 0.6667, 1.0, 0.5188], ["C", 0.8333, 0.3333, 0.5188], ["C", 0.0, 0.6667, 0.5188], ["C", 0.0, 0.1667, 0.5188], ["Si", 0.1667, 0.5, 0.4783], ["Si", 0.3333, 0.8333, 0.4783], ["Si", 0.1667, 1.0, 0.4783], ["Si", 0.3333, 0.3333, 0.4783], ["Si", 0.5, 0.6667, 0.4783], ["Si", 0.5, 0.1667, 0.4783], ["Si", 0.6667, 0.5, 0.4783], ["Si", 0.8333, 0.8333, 0.4783], ["Si", 0.6667, 1.0, 0.4783], ["Si", 0.8333, 0.3333, 0.4783], ["Si", 0.0, 0.6667, 0.4783], ["Si", 0.0, 0.1667, 0.4783], ["C", 0.1667, 0.6667, 0.4648], ["C", 0.3333, 0.0, 0.4648], ["C", 0.1667, 0.1667, 0.4648], ["C", 0.3333, 0.5, 0.4648], ["C", 0.5, 0.8333, 0.4648], ["C", 0.5, 0.3333, 0.4648], ["C", 0.6667, 0.6667, 0.4648], ["C", 0.8333, 0.0, 0.4648], ["C", 0.6667, 0.1667, 0.4648], ["C", 0.8333, 0.5, 0.4648], ["C", 0.0, 0.8333, 0.4648], ["C", 0.0, 0.3333, 0.4648], ["Si", 0.1667, 0.6667, 0.4244], ["Si", 0.3333, 0.0, 0.4244], ["Si", 0.1667, 0.1667, 0.4244], ["Si", 0.3333, 0.5, 0.4244], ["Si", 0.5, 0.8333, 0.4244], ["Si", 0.5, 0.3333, 0.4244], ["Si", 0.6667, 0.6667, 0.4244], ["Si", 0.8333, 0.0, 0.4244], ["Si", 0.6667, 0.1667, 0.4244], ["Si", 0.8333, 0.5, 0.4244], ["Si", 0.0, 0.8333, 0.4244], ["Si", 0.0, 0.3333, 0.4244], ["C", 1.0, 0.5, 0.4111], ["C", 0.1667, 0.8333, 0.4111], ["C", 0.0, 0.0, 0.4111], ["C", 0.1667, 0.3333, 0.4111], ["C", 0.3333, 0.6667, 0.4111], ["C", 0.3333, 0.1667, 0.4111], ["C", 0.5, 0.5, 0.4111], ["C", 0.6667, 0.8333, 0.4111], ["C", 0.5, 1.0, 0.4111], ["C", 0.6667, 0.3333, 0.4111], ["C", 0.8333, 0.6667, 0.4111], ["C", 0.8333, 0.1667, 0.4111], ["Si", 1.0, 0.5, 0.3706], ["Si", 0.1667, 0.8333, 0.3706], ["Si", 0.0, 0.0, 0.3706], ["Si", 0.1667, 0.3333, 0.3706], ["Si", 0.3333, 0.6667, 0.3706], ["Si", 0.3333, 0.1667, 0.3706], ["Si", 0.5, 0.5, 0.3706], ["Si", 0.6667, 0.8333, 0.3706], ["Si", 0.5, 1.0, 0.3706], ["Si", 0.6667, 0.3333, 0.3706], ["Si", 0.8333, 0.6667, 0.3706], ["Si", 0.8333, 0.1667, 0.3706], ["C", 0.1667, 0.6667, 0.3571], ["C", 0.3333, 0.0, 0.3571], ["C", 0.1667, 0.1667, 0.3571], ["C", 0.3333, 0.5, 0.3571], ["C", 0.5, 0.8333, 0.3571], ["C", 0.5, 0.3333, 0.3571], ["C", 0.6667, 0.6667, 0.3571], ["C", 0.8333, 0.0, 0.3571], ["C", 0.6667, 0.1667, 0.3571], ["C", 0.8333, 0.5, 0.3571], ["C", 0.0, 0.8333, 0.3571], ["C", 0.0, 0.3333, 0.3571], ["H", 0.1667, 0.6667, 0.3342], ["H", 0.3333, 0.0, 0.3342], ["H", 0.1667, 0.1667, 0.3342], ["H", 0.3333, 0.5, 0.3342], ["H", 0.5, 0.8333, 0.3342], ["H", 0.5, 0.3333, 0.3342], ["H", 0.6667, 0.6667, 0.3342], ["H", 0.8333, 0.0, 0.3342], ["H", 0.6667, 0.1667, 0.3342], ["H", 0.8333, 0.5, 0.3342], ["H", 0.0, 0.8333, 0.3342], ["H", 0.0, 0.3333, 0.3342], ["Si", 0.0014, 0.5, 0.0003], ["Si", 0.1692, 0.8346, 0.0009], ["Si", 0.0009, 0.0013, 0.0001], ["Si", 0.1663, 0.3352, 0.0008], ["Si", 0.3313, 0.6677, 0.9993], ["Si", 0.3299, 0.1704, 0.9995], ["Si", 0.5038, 0.5, 0.9986], ["Si", 0.6657, 0.8367, 0.9985], ["Si", 0.4961, 0.9965, 0.9989], ["Si", 0.6692, 0.3365, 0.0001], ["Si", 0.8378, 0.6688, 0.9999], ["Si", 0.8323, 0.1701, 0.001], ["C", 0.1673, 0.6678, 0.014], ["C", 0.3337, 0.0034, 0.0129], ["C", 0.1648, 0.1689, 0.0141], ["C", 0.3367, 0.5025, 0.0125], ["C", 0.4991, 0.8325, 0.0131], ["C", 0.5015, 0.3349, 0.0132], ["C", 0.6681, 0.6691, 0.0117], ["C", 0.8322, 0.0011, 0.0127], ["C", 0.6631, 0.1662, 0.013], ["C", 0.8349, 0.5011, 0.0137], ["C", 0.0026, 0.8349, 0.0141], ["C", 0.0005, 0.334, 0.0143], ["Si", 0.1667, 0.6669, 0.054], ["Si", 0.3336, 0.0009, 0.0535], ["Si", 0.1661, 0.1669, 0.0539], ["Si", 0.3345, 0.5008, 0.0534], ["Si", 0.4999, 0.833, 0.0534], ["Si", 0.5003, 0.3337, 0.0535], ["Si", 0.6665, 0.667, 0.053], ["Si", 0.833, 0.9999, 0.0534], ["Si", 0.6654, 0.1664, 0.0535], ["Si", 0.8337, 0.5003, 0.0538], ["Si", 0.0006, 0.8334, 0.0539], ["Si", 0.0002, 0.3333, 0.0541], ["C", 0.1667, 0.5, 0.0672], ["C", 0.3333, 0.8333, 0.0672], ["C", 0.1667, 1.0, 0.0672], ["C", 0.3333, 0.3333, 0.0672], ["C", 0.5, 0.6667, 0.0672], ["C", 0.5, 0.1667, 0.0672], ["C", 0.6667, 0.5, 0.0672], ["C", 0.8333, 0.8333, 0.0672], ["C", 0.6667, 1.0, 0.0672], ["C", 0.8333, 0.3333, 0.0672], ["C", 0.0, 0.6667, 0.0672], ["C", 0.0, 0.1667, 0.0672], ["Si", 0.1667, 0.5, 0.1077], ["Si", 0.3333, 0.8333, 0.1077], ["Si", 0.1667, 1.0, 0.1077], ["Si", 0.3333, 0.3333, 0.1077], ["Si", 0.5, 0.6667, 0.1077], ["Si", 0.5, 0.1667, 0.1077], ["Si", 0.6667, 0.5, 0.1077], ["Si", 0.8333, 0.8333, 0.1077], ["Si", 0.6667, 1.0, 0.1077], ["Si", 0.8333, 0.3333, 0.1077], ["Si", 0.0, 0.6667, 0.1077], ["Si", 0.0, 0.1667, 0.1077], ["C", 0.1667, 0.6667, 0.1212], ["C", 0.3333, 0.0, 0.1212], ["C", 0.1667, 0.1667, 0.1212], ["C", 0.3333, 0.5, 0.1212], ["C", 0.5, 0.8333, 0.1212], ["C", 0.5, 0.3333, 0.1212], ["C", 0.6667, 0.6667, 0.1212], ["C", 0.8333, 0.0, 0.1212], ["C", 0.6667, 0.1667, 0.1212], ["C", 0.8333, 0.5, 0.1212], ["C", 0.0, 0.8333, 0.1212], ["C", 0.0, 0.3333, 0.1212], ["Si", 0.1667, 0.6667, 0.1615], ["Si", 0.3333, 0.0, 0.1615], ["Si", 0.1667, 0.1667, 0.1615], ["Si", 0.3333, 0.5, 0.1615], ["Si", 0.5, 0.8333, 0.1615], ["Si", 0.5, 0.3333, 0.1615], ["Si", 0.6667, 0.6667, 0.1615], ["Si", 0.8333, 0.0, 0.1615], ["Si", 0.6667, 0.1667, 0.1615], ["Si", 0.8333, 0.5, 0.1615], ["Si", 0.0, 0.8333, 0.1615], ["Si", 0.0, 0.3333, 0.1615], ["C", 1.0, 0.5, 0.1749], ["C", 0.1667, 0.8333, 0.1749], ["C", 0.0, 0.0, 0.1749], ["C", 0.1667, 0.3333, 0.1749], ["C", 0.3333, 0.6667, 0.1749], ["C", 0.3333, 0.1667, 0.1749], ["C", 0.5, 0.5, 0.1749], ["C", 0.6667, 0.8333, 0.1749], ["C", 0.5, 1.0, 0.1749], ["C", 0.6667, 0.3333, 0.1749], ["C", 0.8333, 0.6667, 0.1749], ["C", 0.8333, 0.1667, 0.1749], ["Si", 1.0, 0.5, 0.2153], ["Si", 0.1667, 0.8333, 0.2153], ["Si", 0.0, 0.0, 0.2153], ["Si", 0.1667, 0.3333, 0.2153], ["Si", 0.3333, 0.6667, 0.2153], ["Si", 0.3333, 0.1667, 0.2153], ["Si", 0.5, 0.5, 0.2153], ["Si", 0.6667, 0.8333, 0.2153], ["Si", 0.5, 1.0, 0.2153], ["Si", 0.6667, 0.3333, 0.2153], ["Si", 0.8333, 0.6667, 0.2153], ["Si", 0.8333, 0.1667, 0.2153], ["C", 0.1667, 0.6667, 0.2288], ["C", 0.3333, 0.0, 0.2288], ["C", 0.1667, 0.1667, 0.2288], ["C", 0.3333, 0.5, 0.2288], ["C", 0.5, 0.8333, 0.2288], ["C", 0.5, 0.3333, 0.2288], ["C", 0.6667, 0.6667, 0.2288], ["C", 0.8333, 0.0, 0.2288], ["C", 0.6667, 0.1667, 0.2288], ["C", 0.8333, 0.5, 0.2288], ["C", 0.0, 0.8333, 0.2288], ["C", 0.0, 0.3333, 0.2288], ["H", 0.1667, 0.6667, 0.2517], ["H", 0.3333, 0.0, 0.2517], ["H", 0.1667, 0.1667, 0.2517], ["H", 0.3333, 0.5, 0.2517], ["H", 0.5, 0.8333, 0.2517], ["H", 0.5, 0.3333, 0.2517], ["H", 0.6667, 0.6667, 0.2517], ["H", 0.8333, 0.0, 0.2517], ["H", 0.6667, 0.1667, 0.2517], ["H", 0.8333, 0.5, 0.2517], ["H", 0.0, 0.8333, 0.2517], ["H", 0.0, 0.3333, 0.2517], ["O", 0.2372, 0.7615, 0.8692], ["O", 0.0077, 0.5252, 0.6194], ["Ge", 0.9973, 0.1671, 0.6369], ["O", 0.2968, 0.3226, 0.8668], ["O", 0.8623, 0.221, 0.7153], ["Ge", 0.7622, 0.7935, 0.7447], ["Ge", 0.8542, 0.135, 0.7472], ["O", 0.4553, 0.8046, 0.9161], ["O", 0.5074, 0.6614, 0.6721], ["O", 0.1284, 0.9819, 0.662], ["Ge", 0.4129, 0.8019, 0.8789], ["O", 0.9786, 0.6849, 0.6629], ["O", 0.6905, 0.077, 0.9187], ["O", 0.4229, 0.2881, 0.816], ["Ge", 0.9746, 0.8399, 0.6446], ["Ge", 0.0937, 0.6125, 0.8866], ["Al", 0.3253, 0.8405, 0.9423], ["Al", 0.8175, 0.9804, 0.6851], ["O", 0.8242, 0.1742, 0.9664], ["O", 0.3468, 0.1526, 0.6229], ["O", 0.153, 0.312, 0.6216], ["O", 0.3094, 0.6661, 0.9641], ["O", 0.999, 0.1901, 0.7697], ["O", 0.3171, 0.1884, 0.9657], ["O", 0.5054, 0.5165, 0.6212], ["O", 0.6993, 0.5806, 0.9115], ["Al", 0.0104, 0.8381, 0.952], ["O", 0.7028, 0.6655, 0.7159], ["Ge", 0.6437, 0.9047, 0.9302], ["O", 0.0051, 0.7872, 0.7162], ["O", 0.5021, 0.7958, 0.8149], ["O", 0.9988, 0.6957, 0.8206], ["Ge", 0.5062, 0.671, 0.6364], ["O", 0.928, 0.3634, 0.8027], ["Ge", 0.8771, 0.5047, 0.6454], ["O", 0.9872, 0.0004, 0.6195], ["O", 0.3924, 0.625, 0.8642], ["O", 0.7392, 0.5121, 0.6729], ["O", 0.354, 0.6719, 0.6211], ["O", 0.7948, 0.9341, 0.8236], ["O", 0.907, 0.3855, 0.667], ["Al", 0.8803, 0.6414, 0.7884], ["O", 0.9298, 0.586, 0.8768], ["Ge", 0.2594, 0.2532, 0.831], ["Al", 0.3279, 0.3385, 0.9462], ["Al", 0.5164, 0.5687, 0.7012], ["O", 0.7232, 0.4367, 0.7879], ["O", 0.2146, 0.3792, 0.8153], ["O", 0.1035, 0.4454, 0.8749], ["O", 0.3525, 0.988, 0.917], ["O", 0.1761, 0.4898, 0.7632], ["Ge", 0.074, 0.6924, 0.733], ["O", 0.6835, 0.3498, 0.9646], ["O", 0.7555, 0.6571, 0.8147], ["Ge", 0.2754, 0.4557, 0.8828], ["Ge", 0.6576, 0.7675, 0.8074], ["O", 0.5266, 0.9515, 0.8597], ["O", 0.5069, 0.5721, 0.8118], ["O", 0.004, 0.9868, 0.9658], ["O", 0.1677, 0.6445, 0.9209], ["Al", 0.589, 0.4576, 0.8138], ["O", 0.1103, 0.0721, 0.8317], ["O", 0.594, 0.2024, 0.6731], ["O", 0.1538, 0.4485, 0.7023], ["O", 0.8531, 0.6993, 0.6195], ["Al", 0.4913, 0.9564, 0.8228], ["Ge", 0.2572, 0.5609, 0.7311], ["Al", 0.8594, 0.6368, 0.8476], ["Ge", 0.4655, 0.1656, 0.9083], ["O", 0.9953, 0.8334, 0.9155], ["O", 0.2047, 0.6066, 0.8161], ["O", 0.8191, 0.9665, 0.7268], ["O", 0.8764, 0.7632, 0.7649], ["O", 0.8465, 0.8317, 0.6721], ["O", 0.1815, 0.3546, 0.9653], ["O", 0.9383, 0.5125, 0.723], ["Ge", 0.2769, 0.9907, 0.6446], ["O", 0.6161, 0.1644, 0.819], ["O", 0.4772, 0.9686, 0.9645], ["O", 0.8562, 0.6795, 0.9654], ["O", 0.7103, 0.1443, 0.7657], ["O", 0.6498, 0.8025, 0.7706], ["O", 0.7301, 0.8555, 0.9046], ["Ge", 0.6484, 0.2661, 0.8541], ["O", 0.7106, 0.383, 0.6234], ["O", 0.873, 0.8027, 0.8643], ["O", 0.6908, 0.4462, 0.8446], ["O", 0.9456, 0.3348, 0.9189], ["Al", 0.0806, 0.3599, 0.7885], ["O", 0.6642, 0.9751, 0.674], ["Ge", 0.7513, 0.2801, 0.7917], ["O", 0.1703, 0.8355, 0.9647], ["Al", 0.5537, 0.0289, 0.6591], ["O", 0.4613, 0.3857, 0.692], ["O", 0.0615, 0.6851, 0.7721], ["O", 0.8491, 0.1669, 0.6202], ["Al", 0.1532, 0.4981, 0.9449], ["O", 0.9557, 0.1201, 0.8735], ["O", 0.2748, 0.4463, 0.9199], ["Al", 0.9342, 0.2665, 0.8834], ["Ge", 0.5778, 0.3482, 0.6747], ["O", 0.8004, 0.2684, 0.8642], ["O", 0.6579, 0.8217, 0.6202], ["O", 0.0103, 0.4891, 0.9662], ["Al", 0.8582, 0.6892, 0.6924], ["O", 0.1602, 0.8506, 0.6192], ["O", 0.6602, 0.8376, 0.963], ["O", 0.48, 0.1801, 0.8705], ["O", 0.428, 0.5862, 0.7301], ["Al", 0.3598, 0.597, 0.8217], ["Ge", 0.8213, 0.7576, 0.903], ["Ge", 0.1705, 0.7393, 0.8053], ["O", 0.5229, 0.0161, 0.6212], ["Al", 0.6248, 0.438, 0.9365], ["O", 0.3676, 0.9407, 0.6673], ["Ge", 0.7763, 0.2478, 0.9375], ["Ge", 0.9356, 0.9906, 0.8488], ["O", 0.5037, 0.4808, 0.9626], ["Ge", 0.9701, 0.3945, 0.7012], ["O", 0.4403, 0.3127, 0.9198], ["O", 0.6601, 0.2953, 0.9158], ["O", 0.9759, 0.1338, 0.6722], ["O", 0.2481, 0.7229, 0.7269], ["O", 0.3201, 0.9102, 0.8085]]}, "structure_after_r2scan": {"lattice_angstrom": [[9.228, 5.328, 0.0], [-9.228, 5.328, 0.0], [0.0, 0.0, 46.769]], "sites_fractional": [["Si", 0.9987, 0.5032, 0.5856], ["Si", 0.1698, 0.8395, 0.5848], ["Si", 0.9978, 0.0004, 0.5835], ["Si", 0.1659, 0.3327, 0.5862], ["Si", 0.3353, 0.6689, 0.5863], ["Si", 0.337, 0.1657, 0.5868], ["Si", 0.5005, 0.5019, 0.5857], ["Si", 0.6644, 0.8317, 0.5856], ["Si", 0.5053, 0.0021, 0.5869], ["Si", 0.6661, 0.3398, 0.5876], ["Si", 0.8376, 0.6747, 0.5862], ["Si", 0.8337, 0.1692, 0.5854], ["C", 0.1678, 0.6696, 0.5735], ["C", 0.338, 0.002, 0.5724], ["C", 0.1686, 0.167, 0.573], ["C", 0.3318, 0.4998, 0.5729], ["C", 0.5005, 0.8347, 0.5722], ["C", 0.4992, 0.3345, 0.5732], ["C", 0.6685, 0.6676, 0.5723], ["C", 0.8309, 0.0005, 0.5721], ["C", 0.6687, 0.1727, 0.5736], ["C", 0.8331, 0.5042, 0.5732], ["C", 0.0023, 0.8369, 0.5716], ["C", 0.0011, 0.3365, 0.5726], ["Si", 0.1674, 0.6672, 0.5324], ["Si", 0.3345, 0.0003, 0.5322], ["Si", 0.1676, 0.1668, 0.5322], ["Si", 0.3327, 0.4996, 0.5324], ["Si", 0.4999, 0.8335, 0.5322], ["Si", 0.4998, 0.3333, 0.5325], ["Si", 0.6671, 0.6666, 0.5321], ["Si", 0.8321, 0.9996, 0.5318], ["Si", 0.667, 0.168, 0.5327], ["Si", 0.8326, 0.5005, 0.5325], ["Si", 0.0002, 0.8338, 0.5316], ["Si", 0.0002, 0.3341, 0.5322], ["C", 0.1667, 0.5, 0.5188], ["C", 0.3333, 0.8333, 0.5188], ["C", 0.1667, 1.0, 0.5188], ["C", 0.3333, 0.3333, 0.5188], ["C", 0.5, 0.6667, 0.5188], ["C", 0.5, 0.1667, 0.5188], ["C", 0.6667, 0.5, 0.5188], ["C", 0.8333, 0.8333, 0.5188], ["C", 0.6667, 1.0, 0.5188], ["C", 0.8333, 0.3333, 0.5188], ["C", 0.0, 0.6667, 0.5188], ["C", 0.0, 0.1667, 0.5188], ["Si", 0.1667, 0.5, 0.4783], ["Si", 0.3333, 0.8333, 0.4783], ["Si", 0.1667, 1.0, 0.4783], ["Si", 0.3333, 0.3333, 0.4783], ["Si", 0.5, 0.6667, 0.4783], ["Si", 0.5, 0.1667, 0.4783], ["Si", 0.6667, 0.5, 0.4783], ["Si", 0.8333, 0.8333, 0.4783], ["Si", 0.6667, 1.0, 0.4783], ["Si", 0.8333, 0.3333, 0.4783], ["Si", 0.0, 0.6667, 0.4783], ["Si", 0.0, 0.1667, 0.4783], ["C", 0.1667, 0.6667, 0.4648], ["C", 0.3333, 0.0, 0.4648], ["C", 0.1667, 0.1667, 0.4648], ["C", 0.3333, 0.5, 0.4648], ["C", 0.5, 0.8333, 0.4648], ["C", 0.5, 0.3333, 0.4648], ["C", 0.6667, 0.6667, 0.4648], ["C", 0.8333, 0.0, 0.4648], ["C", 0.6667, 0.1667, 0.4648], ["C", 0.8333, 0.5, 0.4648], ["C", 0.0, 0.8333, 0.4648], ["C", 0.0, 0.3333, 0.4648], ["Si", 0.1667, 0.6667, 0.4244], ["Si", 0.3333, 0.0, 0.4244], ["Si", 0.1667, 0.1667, 0.4244], ["Si", 0.3333, 0.5, 0.4244], ["Si", 0.5, 0.8333, 0.4244], ["Si", 0.5, 0.3333, 0.4244], ["Si", 0.6667, 0.6667, 0.4244], ["Si", 0.8333, 0.0, 0.4244], ["Si", 0.6667, 0.1667, 0.4244], ["Si", 0.8333, 0.5, 0.4244], ["Si", 0.0, 0.8333, 0.4244], ["Si", 0.0, 0.3333, 0.4244], ["C", 1.0, 0.5, 0.4111], ["C", 0.1667, 0.8333, 0.4111], ["C", 0.0, 0.0, 0.4111], ["C", 0.1667, 0.3333, 0.4111], ["C", 0.3333, 0.6667, 0.4111], ["C", 0.3333, 0.1667, 0.4111], ["C", 0.5, 0.5, 0.4111], ["C", 0.6667, 0.8333, 0.4111], ["C", 0.5, 1.0, 0.4111], ["C", 0.6667, 0.3333, 0.4111], ["C", 0.8333, 0.6667, 0.4111], ["C", 0.8333, 0.1667, 0.4111], ["Si", 1.0, 0.5, 0.3706], ["Si", 0.1667, 0.8333, 0.3706], ["Si", 0.0, 0.0, 0.3706], ["Si", 0.1667, 0.3333, 0.3706], ["Si", 0.3333, 0.6667, 0.3706], ["Si", 0.3333, 0.1667, 0.3706], ["Si", 0.5, 0.5, 0.3706], ["Si", 0.6667, 0.8333, 0.3706], ["Si", 0.5, 1.0, 0.3706], ["Si", 0.6667, 0.3333, 0.3706], ["Si", 0.8333, 0.6667, 0.3706], ["Si", 0.8333, 0.1667, 0.3706], ["C", 0.1667, 0.6667, 0.3571], ["C", 0.3333, 0.0, 0.3571], ["C", 0.1667, 0.1667, 0.3571], ["C", 0.3333, 0.5, 0.3571], ["C", 0.5, 0.8333, 0.3571], ["C", 0.5, 0.3333, 0.3571], ["C", 0.6667, 0.6667, 0.3571], ["C", 0.8333, 0.0, 0.3571], ["C", 0.6667, 0.1667, 0.3571], ["C", 0.8333, 0.5, 0.3571], ["C", 0.0, 0.8333, 0.3571], ["C", 0.0, 0.3333, 0.3571], ["H", 0.1667, 0.6667, 0.3342], ["H", 0.3333, 0.0, 0.3342], ["H", 0.1667, 0.1667, 0.3342], ["H", 0.3333, 0.5, 0.3342], ["H", 0.5, 0.8333, 0.3342], ["H", 0.5, 0.3333, 0.3342], ["H", 0.6667, 0.6667, 0.3342], ["H", 0.8333, 0.0, 0.3342], ["H", 0.6667, 0.1667, 0.3342], ["H", 0.8333, 0.5, 0.3342], ["H", 0.0, 0.8333, 0.3342], ["H", 0.0, 0.3333, 0.3342], ["Si", 0.9989, 0.4951, 0.0004], ["Si", 0.1647, 0.8297, 0.0012], ["Si", 0.9992, 0.9981, 0.0001], ["Si", 0.1632, 0.3307, 0.002], ["Si", 0.3289, 0.6644, 0.9999], ["Si", 0.3273, 0.1651, 1.0], ["Si", 0.4999, 0.4944, 0.9985], ["Si", 0.6628, 0.832, 0.9986], ["Si", 0.4938, 0.9933, 0.9988], ["Si", 0.668, 0.3327, 0.0006], ["Si", 0.835, 0.6658, 0.9999], ["Si", 0.8288, 0.1644, 0.0014], ["C", 0.1646, 0.664, 0.0141], ["C", 0.331, 0.9988, 0.0128], ["C", 0.1629, 0.1649, 0.0144], ["C", 0.3347, 0.4995, 0.0127], ["C", 0.4973, 0.83, 0.0129], ["C", 0.4997, 0.3308, 0.0131], ["C", 0.6647, 0.6646, 0.0115], ["C", 0.8302, 0.9968, 0.0127], ["C", 0.6607, 0.1627, 0.0132], ["C", 0.8332, 0.4985, 0.0134], ["C", 0.9997, 0.8317, 0.0142], ["C", 0.9968, 0.3291, 0.0146], ["Si", 0.1661, 0.6662, 0.054], ["Si", 0.3331, 0.0001, 0.0535], ["Si", 0.1656, 0.166, 0.0541], ["Si", 0.3345, 0.5005, 0.0535], ["Si", 0.4995, 0.8326, 0.0535], ["Si", 0.5001, 0.333, 0.0536], ["Si", 0.6659, 0.6661, 0.053], ["Si", 0.8328, 0.9991, 0.0535], ["Si", 0.6648, 0.1656, 0.0537], ["Si", 0.8336, 0.5, 0.0538], ["Si", 0.0002, 0.833, 0.054], ["Si", 0.9993, 0.3323, 0.0543], ["C", 0.1667, 0.5, 0.0672], ["C", 0.3333, 0.8333, 0.0672], ["C", 0.1667, 1.0, 0.0672], ["C", 0.3333, 0.3333, 0.0672], ["C", 0.5, 0.6667, 0.0672], ["C", 0.5, 0.1667, 0.0672], ["C", 0.6667, 0.5, 0.0672], ["C", 0.8333, 0.8333, 0.0672], ["C", 0.6667, 1.0, 0.0672], ["C", 0.8333, 0.3333, 0.0672], ["C", 0.0, 0.6667, 0.0672], ["C", 0.0, 0.1667, 0.0672], ["Si", 0.1667, 0.5, 0.1077], ["Si", 0.3333, 0.8333, 0.1077], ["Si", 0.1667, 1.0, 0.1077], ["Si", 0.3333, 0.3333, 0.1077], ["Si", 0.5, 0.6667, 0.1077], ["Si", 0.5, 0.1667, 0.1077], ["Si", 0.6667, 0.5, 0.1077], ["Si", 0.8333, 0.8333, 0.1077], ["Si", 0.6667, 1.0, 0.1077], ["Si", 0.8333, 0.3333, 0.1077], ["Si", 0.0, 0.6667, 0.1077], ["Si", 0.0, 0.1667, 0.1077], ["C", 0.1667, 0.6667, 0.1212], ["C", 0.3333, 0.0, 0.1212], ["C", 0.1667, 0.1667, 0.1212], ["C", 0.3333, 0.5, 0.1212], ["C", 0.5, 0.8333, 0.1212], ["C", 0.5, 0.3333, 0.1212], ["C", 0.6667, 0.6667, 0.1212], ["C", 0.8333, 0.0, 0.1212], ["C", 0.6667, 0.1667, 0.1212], ["C", 0.8333, 0.5, 0.1212], ["C", 0.0, 0.8333, 0.1212], ["C", 0.0, 0.3333, 0.1212], ["Si", 0.1667, 0.6667, 0.1615], ["Si", 0.3333, 0.0, 0.1615], ["Si", 0.1667, 0.1667, 0.1615], ["Si", 0.3333, 0.5, 0.1615], ["Si", 0.5, 0.8333, 0.1615], ["Si", 0.5, 0.3333, 0.1615], ["Si", 0.6667, 0.6667, 0.1615], ["Si", 0.8333, 0.0, 0.1615], ["Si", 0.6667, 0.1667, 0.1615], ["Si", 0.8333, 0.5, 0.1615], ["Si", 0.0, 0.8333, 0.1615], ["Si", 0.0, 0.3333, 0.1615], ["C", 1.0, 0.5, 0.1749], ["C", 0.1667, 0.8333, 0.1749], ["C", 0.0, 0.0, 0.1749], ["C", 0.1667, 0.3333, 0.1749], ["C", 0.3333, 0.6667, 0.1749], ["C", 0.3333, 0.1667, 0.1749], ["C", 0.5, 0.5, 0.1749], ["C", 0.6667, 0.8333, 0.1749], ["C", 0.5, 1.0, 0.1749], ["C", 0.6667, 0.3333, 0.1749], ["C", 0.8333, 0.6667, 0.1749], ["C", 0.8333, 0.1667, 0.1749], ["Si", 1.0, 0.5, 0.2153], ["Si", 0.1667, 0.8333, 0.2153], ["Si", 0.0, 0.0, 0.2153], ["Si", 0.1667, 0.3333, 0.2153], ["Si", 0.3333, 0.6667, 0.2153], ["Si", 0.3333, 0.1667, 0.2153], ["Si", 0.5, 0.5, 0.2153], ["Si", 0.6667, 0.8333, 0.2153], ["Si", 0.5, 1.0, 0.2153], ["Si", 0.6667, 0.3333, 0.2153], ["Si", 0.8333, 0.6667, 0.2153], ["Si", 0.8333, 0.1667, 0.2153], ["C", 0.1667, 0.6667, 0.2288], ["C", 0.3333, 0.0, 0.2288], ["C", 0.1667, 0.1667, 0.2288], ["C", 0.3333, 0.5, 0.2288], ["C", 0.5, 0.8333, 0.2288], ["C", 0.5, 0.3333, 0.2288], ["C", 0.6667, 0.6667, 0.2288], ["C", 0.8333, 0.0, 0.2288], ["C", 0.6667, 0.1667, 0.2288], ["C", 0.8333, 0.5, 0.2288], ["C", 0.0, 0.8333, 0.2288], ["C", 0.0, 0.3333, 0.2288], ["H", 0.1667, 0.6667, 0.2517], ["H", 0.3333, 0.0, 0.2517], ["H", 0.1667, 0.1667, 0.2517], ["H", 0.3333, 0.5, 0.2517], ["H", 0.5, 0.8333, 0.2517], ["H", 0.5, 0.3333, 0.2517], ["H", 0.6667, 0.6667, 0.2517], ["H", 0.8333, 0.0, 0.2517], ["H", 0.6667, 0.1667, 0.2517], ["H", 0.8333, 0.5, 0.2517], ["H", 0.0, 0.8333, 0.2517], ["H", 0.0, 0.3333, 0.2517], ["O", 0.2071, 0.7186, 0.8694], ["O", 0.9973, 0.5072, 0.6205], ["Ge", 0.9944, 0.1645, 0.6365], ["O", 0.2572, 0.2727, 0.8701], ["O", 0.8366, 0.1549, 0.7132], ["Ge", 0.7265, 0.7377, 0.7443], ["Ge", 0.8235, 0.083, 0.7478], ["O", 0.4389, 0.7998, 0.9165], ["O", 0.4877, 0.6394, 0.6723], ["O", 0.1348, 0.9956, 0.6617], ["Ge", 0.3816, 0.7555, 0.8791], ["O", 0.018, 0.7121, 0.665], ["O", 0.7087, 0.0577, 0.9175], ["O", 0.3834, 0.2369, 0.8191], ["Ge", 0.9845, 0.8477, 0.6445], ["Ge", 0.0654, 0.5616, 0.887], ["Al", 0.3168, 0.8326, 0.9436], ["Al", 0.8108, 0.9718, 0.6859], ["O", 0.8122, 0.1593, 0.9668], ["O", 0.3507, 0.1586, 0.622], ["O", 0.1498, 0.3104, 0.6216], ["O", 0.3066, 0.6627, 0.9644], ["O", 0.9779, 0.1583, 0.7681], ["O", 0.3137, 0.179, 0.966], ["O", 0.5007, 0.5135, 0.6206], ["O", 0.6911, 0.5422, 0.9117], ["Al", 0.0052, 0.8341, 0.9515], ["O", 0.6955, 0.6345, 0.7123], ["Ge", 0.6252, 0.8774, 0.9294], ["O", 0.9885, 0.7109, 0.7192], ["O", 0.4587, 0.7395, 0.8121], ["O", 0.9574, 0.6486, 0.8217], ["Ge", 0.4996, 0.6649, 0.6365], ["O", 0.8969, 0.3183, 0.8011], ["Ge", 0.9479, 0.5315, 0.6537], ["O", 0.9835, 0.9992, 0.6198], ["O", 0.3771, 0.5889, 0.8684], ["O", 0.7842, 0.5038, 0.6715], ["O", 0.348, 0.6679, 0.6214], ["O", 0.7548, 0.8781, 0.8233], ["O", 0.9833, 0.408, 0.6713], ["Al", 0.8415, 0.5871, 0.7893], ["O", 0.9045, 0.5458, 0.8776], ["Ge", 0.221, 0.2015, 0.8349], ["Al", 0.3139, 0.3239, 0.9467], ["Al", 0.5119, 0.5287, 0.6957], ["O", 0.6853, 0.3825, 0.7884], ["O", 0.171, 0.3217, 0.8188], ["O", 0.0785, 0.4064, 0.8751], ["O", 0.3147, 0.9637, 0.9187], ["O", 0.2169, 0.4581, 0.7736], ["Ge", 0.0527, 0.6165, 0.7371], ["O", 0.6825, 0.3409, 0.9644], ["O", 0.7142, 0.6024, 0.8152], ["Ge", 0.245, 0.4182, 0.8836], ["Ge", 0.6162, 0.7108, 0.8074], ["O", 0.4952, 0.9022, 0.8584], ["O", 0.4665, 0.5162, 0.8116], ["O", 0.0043, 0.9847, 0.9658], ["O", 0.1523, 0.6154, 0.9203], ["Al", 0.5501, 0.4042, 0.8152], ["O", 0.0699, 0.0211, 0.8339], ["O", 0.645, 0.208, 0.6693], ["O", 0.1415, 0.3606, 0.7141], ["O", 0.8604, 0.7028, 0.6211], ["Al", 0.4528, 0.9011, 0.8223], ["Ge", 0.2611, 0.5022, 0.7368], ["Al", 0.8224, 0.5845, 0.8494], ["Ge", 0.431, 0.137, 0.9089], ["O", 0.9729, 0.8243, 0.9153], ["O", 0.1614, 0.5542, 0.8202], ["O", 0.7935, 0.9181, 0.7288], ["O", 0.8383, 0.7033, 0.7644], ["O", 0.858, 0.8294, 0.674], ["O", 0.176, 0.3468, 0.9667], ["O", 0.9321, 0.4283, 0.7317], ["Ge", 0.2845, 0.0037, 0.6448], ["O", 0.5812, 0.1127, 0.8183], ["O", 0.4755, 0.9673, 0.964], ["O", 0.853, 0.6777, 0.9654], ["O", 0.6812, 0.0945, 0.7654], ["O", 0.6116, 0.7426, 0.77], ["O", 0.6824, 0.7952, 0.9047], ["Ge", 0.6123, 0.2119, 0.854], ["O", 0.6698, 0.3672, 0.6223], ["O", 0.8341, 0.7512, 0.8649], ["O", 0.6569, 0.3939, 0.8451], ["O", 0.9098, 0.3131, 0.9171], ["Al", 0.0523, 0.3124, 0.7906], ["O", 0.6521, 0.9464, 0.6728], ["Ge", 0.7177, 0.2301, 0.7915], ["O", 0.1617, 0.8253, 0.965], ["Al", 0.5613, 0.0257, 0.6582], ["O", 0.498, 0.3782, 0.6778], ["O", 0.0274, 0.6251, 0.7749], ["O", 0.8456, 0.1657, 0.6206], ["Al", 0.1564, 0.4931, 0.9464], ["O", 0.9046, 0.0563, 0.8752], ["O", 0.2575, 0.4228, 0.9209], ["Al", 0.8502, 0.1727, 0.89], ["Ge", 0.6171, 0.3448, 0.659], ["O", 0.7646, 0.2129, 0.8634], ["O", 0.6523, 0.8154, 0.6206], ["O", 0.0079, 0.4784, 0.9664], ["Al", 0.8648, 0.6799, 0.692], ["O", 0.164, 0.8581, 0.62], ["O", 0.6527, 0.828, 0.963], ["O", 0.4464, 0.1353, 0.8712], ["O", 0.427, 0.5254, 0.728], ["Al", 0.3102, 0.5343, 0.8133], ["Ge", 0.7976, 0.7222, 0.9042], ["Ge", 0.1307, 0.6881, 0.8089], ["O", 0.514, 0.0052, 0.6211], ["Al", 0.6005, 0.4071, 0.9369], ["O", 0.3801, 0.9667, 0.6689], ["Ge", 0.7575, 0.2339, 0.9398], ["Ge", 0.8926, 0.9349, 0.8496], ["O", 0.4944, 0.4664, 0.9624], ["Ge", 0.9714, 0.3339, 0.7049], ["O", 0.4188, 0.2924, 0.9191], ["O", 0.6213, 0.2471, 0.9181], ["O", 0.9673, 0.1297, 0.6719], ["O", 0.2299, 0.6503, 0.7315], ["O", 0.2809, 0.8588, 0.8091]]}, "definitions": "The barrier for holes is the channel's valence edge less the insulator's, and that for electrons is the insulator's conduction edge less the channel's. By our own rule, the glass's valence edge passes over one filled level for every 20 anions, which in oxides usually puts it 0.2 to 0.7 eV under the highest, and with nitrogen can put it further. Its conduction edge passes over up to as many empty levels that are spread over fewer than ten atoms.", "run_times": ["r²SCAN and HSE06 on the channel's crystal (8 atoms): 8 s on 16 vCPUs (Intel Xeon).", "melt, quench and vibrations of the glass with PET-MAD, 6 runs (112 atoms): 2,410 to 2,509 s each on 4 vCPUs (AMD EPYC).", "r²SCAN relaxation of the glass in the DFT code, 6 runs (112 atoms): 117 to 485 s each on 16 vCPUs (AMD EPYC, Intel Xeon).", "levels of the glass in the DFT code, once with HSE06 and twice with dielectric-dependent PBE0, 6 runs (112 atoms): 287 to 1,444 s each on 16 vCPUs (AMD EPYC, Intel Xeon).", "melt and quench of the insulator on the channel with PET-MAD, 10 runs (292 atoms): 1,281 to 2,148 s each on 16 vCPUs (AMD EPYC, Intel Xeon).", "r²SCAN relaxation of the stack in the DFT code, 10 runs (388 atoms): 254 to 782 s each on 16 vCPUs (Intel Xeon)."]}